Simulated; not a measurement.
{"formula": "ScPdIn5", "space_group": "P4/mmm", "property": "electric field gradients and quadrupole couplings", "method": {"name": "r²SCAN", "program": "dft", "known_error": "In our tests on 74 crystals, 83 quadrupole couplings of various elements lay typically 10% from the measured ones, and within 25% four times in five, though small ones can be far off."}, "notes": ["The gradients are for atoms at rest. Vzz is the tensor's principal value of largest size. A coupling is the size of eQVzz/h, for the isotope's tabulated quadrupole moment Q (Stone, IAEA, INDC(NDS)-0833, 2021). A site's number counts its element's sites in the structure's order.", "Spin–orbit coupling is left out, which can move the gradients at and beside In. In our tests it moved some heavy elements' by next to nothing, and Bi's in Bi₂Se₃ by over half."], "caution": "Some of these results are doubtful; see the notes after them.", "structure": {"cell": {"a": 4.644, "c": 7.24}, "sites": [["Sc", "1a", 0, 0, 0], ["Pd", "1b", 0, 0, 0.5], ["In", "1c", 0.5, 0.5, 0], ["In", "4i", 0, 0.5, 0.2898]], "relaxed_in": "r²SCAN", "starting_structure": "a calculated one from the Alexandria database"}, "values": {"sites": {"Sc": {"Vzz_1e21_V_per_m2": -0.8, "asymmetry": 0.0, "isotope": "45Sc", "quadrupole_coupling_size_MHz": 4.27, "highest_NQR_line_MHz": 0.914}, "Pd": {"Vzz_1e21_V_per_m2": null}, "In1": {"Vzz_1e21_V_per_m2": 5.81, "asymmetry": 0.0, "Vzz_axis": "along c", "isotope": "115In", "quadrupole_coupling_size_MHz": 109, "highest_NQR_line_MHz": 18.1}, "In2": {"Vzz_1e21_V_per_m2": 15.7, "asymmetry": 0.39, "Vzz_axis": "at right angles to c", "isotope": "115In", "quadrupole_coupling_size_MHz": 294, "highest_NQR_line_MHz": 48.3}}}, "ground_state": {"method": "r²SCAN", "program": "dft", "energy_above_hull_meV_per_atom": 14, "magnetic_order": "none"}, "notes_on_the_results": {"notes": ["In 10²¹ V/m², Vzz comes out as −0.03 (asymmetry 0.00) at Pd. That isn't given as a value, since it changes much with the k-points.", "By Löwdin's projections, In1's p orbital along the axis of Vzz holds 0.67 electrons, and the two across it 0.77 each on average; In2's p orbital along the axis of Vzz holds 0.54 electrons, and the two across it 0.76 each on average. These counts move charge from anions to cations, so they compare only between sites with like neighbours, and to about 0.03 electron. In our tests such counts followed large changes of a gradient, but not always those of about 10%.", "At Sc, a coarser mesh of k-points may change the gradient by up to a quarter, or by 0.04 × 10²¹ V/m² where it is small."]}, "run_times": {"this_property": ["r²SCAN single point with electric field gradients (7 atoms, 2,592 k-points): 8 s on 16 vCPUs (AMD EPYC).", "r²SCAN single point with electric field gradients (7 atoms, 1,210 k-points): 20 s on 4 vCPUs (AMD EPYC).", "r²SCAN single point (7 atoms, 576 k-points): 21 s on 4 vCPUs (AMD EPYC).", "Together these used 4.9 vCPU-minutes."]}}